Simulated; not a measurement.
{"formula": "Ba3Ag2Zn2", "space_group": "Immm", "property": "optical response and colour of a metal", "method": {"name": "r²SCAN", "program": "dft", "known_error": "In our tests on 21 metals, its reflectance near 633 nm missed the measured one by 4 percentage points in the median, but by 19 to 28 in copper, TiN and AuAl₂, and in an earlier test by 38 in VN."}, "notes": ["The spectrum is that of independent particles, without local fields or spin–orbit coupling. The free electrons' damping isn't calculated, but taken as 0.1 eV. The transitions between bands are smeared by 0.1 eV, and their lifetimes, which would smooth peaks and dips, are left out.", "A reflectance is a flat surface's at normal incidence, and the colour is that of its mirror reflection in daylight. They and ε are means over polarisations. The film is free-standing and has that mean ε, and the sunlight is AM1.5G. The sphere is far smaller than the wavelength, and a value for a range is a mean over photon energy.", "r²SCAN puts the filled d bands of Ag too high, so any transitions from them begin too low, in a true metal by some tenths of an eV.", "The lowest plasmon is taken as the first energy at which ε₁ rises through zero with an ε₂ under 2, or under 5 if that zero is sharp. The strongest peak of energy loss can lie far higher."], "structure": {"cell": {"a": 4.655, "b": 4.762, "c": 20.934}, "sites": [["Ba", "2a", 0, 0, 0], ["Ba", "4j", 0.5, 0, 0.3195], ["Ag", "4j", 0.5, 0, 0.1293], ["Zn", "4i", 0, 0, 0.4381]], "relaxed_in": "r²SCAN", "starting_structure": "a calculated one from the Alexandria database"}, "values": {"unscreened_plasma_energy_of_free_electrons_eV": 3.34, "least_unscreened_plasma_energy_over_polarisations_eV": 2.86, "polarisation_of_plasmon_and_onset": "along b", "lowest_plasmon_eV": 7.39, "interband_onset_eV": null, "reflectance_percent": {"450 nm": 56, "550 nm": 66, "633 nm": 65, "650 nm": 67}, "permittivity_at_633_nm": {"ε1": -9.6, "ε2": 10}, "interband_ε2": {"0.5 eV": 56, "0.75 eV": 35, "1 eV": 32, "1.25 eV": 27, "1.5 eV": 21, "2 eV": 9.6, "3 eV": 3.9, "5 eV": 3.3}, "plasmonic_quality_−ε1/ε2_at_633_nm": 0.96, "colour_CIELAB": {"L*": 84, "a*": -4, "b*": 7, "C*": 8}, "sunlight_absorbed_by_an_opaque_piece_percent": 35, "daylight_through_a_10_nm_film_percent": 44, "width_of_hyperbolic_range_eV": 0.0, "absorption_of_a_small_sphere_in_water_um2_per_um3": {"400 to 700 nm": 42, "700 to 1350 nm": 5.8}, "mean_interband_ε2_from_800_to_2500_nm": 32}, "ground_state": {"method": "r²SCAN", "program": "dft", "energy_above_hull_meV_per_atom": 23, "magnetic_order": "none"}, "notes_on_the_results": {"notes": ["The free electrons' plasma energy is 3.34 eV (3.0 along a, 4.0 along b and 2.9 along c). The plasmon is given for light polarised along b, where the crystal conducts best. That polarisation's ε₁ first rises through zero at 4.19 eV, but with an ε₂ of 2.8 that is too damped to count as a plasmon. With such a loss a zero counts only if its width is under a fifth of its energy, and this one's width is 1.82 eV. The lowest zero that is sharp, or has little loss, is the plasmon at 7.39 eV. By axis, the lowest plasmons are: 7.51 eV (a zero at 3.96 eV is too damped) along a, 7.39 eV (a zero at 4.19 eV is too damped) along b and 7.25 eV (a zero at 4.80 eV is too damped) along c.", "For light polarised along b, the ε₂ of the transitions between bands is already over 1 at 0.3 eV, the lowest energy that is looked at, so no onset is given. A clear window, in which it stays under 1 just above the plasmon, is looked for only where the plasmon lies under 5 eV.", "At 633 nm, by axis, ε is −4.1 + 6.0i along a, −12 + 9.7i along b and −13 + 14i along c. Depending on the polarisation, it reflects 53% along a, 73% along b and 70% along c, a contrast of 19 points by the unrounded values.", "Between 0.5 and 5 eV, a small sphere of it in water absorbs with its most prominent peak at 3.24 eV, where its cross-section for each volume is 97 μm² per μm³ and ε is −2.5 + 2.4i for the polarisation that absorbs most. The sphere's plasmon needs ε₁ near −3.5 and a small ε₂.", "From 3.96 eV to 5.10 eV, ε₁ is negative for one polarisation and positive for another, and that is the widest of several such stretches. But to count as hyperbolic it has to be larger in size than ε₂ in both, and no such range is 0.05 eV wide. Within that stretch it comes nearest at 4.48 eV, where ε is 0.19 + 3.6i along a, 0.53 + 3.6i along b and −1.4 + 2.8i along c."]}, "run_times": {"this_property": ["r²SCAN single point with independent-particle optics (7 atoms, 320 k-points, 78 empty bands, k·p interpolation between the k-points): 30 min on 4 vCPUs (AMD EPYC)."]}}